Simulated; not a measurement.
{"formula": "RbAgCeCl6", "space_group": "P-31c", "property": "effective masses", "method": {"name": "r²SCAN+rVV10 without spin–orbit coupling or phonons, as the bare bands' conductivity masses, averaged over each edge's carriers at 300 K", "program": "The DFT code and BoltzTraP2 26.3.1"}, "notes": ["A carrier's mass is the harmonic mean over directions.", "The distance to the next band is the least at one k-point, among the states within 0.1 eV of the edge.", "A density-of-states mass gives the effective density of states at 300 K, and can lie under the conductivity mass where a band isn't parabolic.", "Values are capped at 50 mₑ. A heavier mass is only rough, and the interpolation's noise can make it far too light.", "Coordinates of k are in the reciprocal axes of the conventional cell.", "The remaining notes are on the crystal's structure and ground state.", "r²SCAN+rVV10 puts Cu's and Ag's filled d levels too high, so such a compound's gap is typically 1 to 2 eV too narrow, and can close."], "caution": "Some of these results are doubtful; see the notes after them.", "values": {"electron_mass_mₑ": "over 50", "electron_masses_by_direction_mₑ": {"in the ab plane": "over 50", "along c": "over 50"}, "electron_density_of_states_mass_mₑ": 41, "effective_density_of_conduction_states_at_300_K_per_cm3": 6.6e+21, "conduction_bottom_at": "Γ", "distance_to_the_next_conduction_band_eV": 0.0, "hole_mass_mₑ": 33, "hole_masses_by_direction_mₑ": {"in the ab plane": 23, "along c": "over 50"}, "hole_density_of_states_mass_mₑ": 20, "effective_density_of_valence_states_at_300_K_per_cm3": 2.2e+21, "valence_top_at": "near k = (0.67, −0.33, 0.33)", "distance_to_the_next_valence_band_eV": 0.0}, "structure": {"cell": {"a": 6.794, "c": 14.676}, "sites": [["Rb", "2b", 0, 0, 0], ["Ag", "2c", "1/3", "2/3", 0.25], ["Ce", "2d", "2/3", "1/3", 0.25], ["Cl", "12i", 0.0091, 0.3637, 0.6442]], "relaxed_in": "r²SCAN+rVV10", "starting_structure": "a calculated one from the Alexandria database"}, "ground_state": {"method": "r²SCAN+rVV10", "program": "dft", "energy_above_hull_meV_per_atom": 46, "magnetic_order": "none"}, "notes_on_the_results": {"notes": ["The conduction band comes within 0.02 eV of its bottom at a point near k = (0.67, −0.33, 0.33) too.", "Electrons, whose edge lies at Γ: 11000 mₑ in the ab plane and over 100000 along c, with a harmonic mean of 16000. Their band comes within 0.02 eV of that edge at a point near k = (0.67, −0.33, 0.33), where the gap counts as direct. Their density-of-states mass, with all bands and valleys, is 40.9 mₑ. Two bands meet at the edge, to within 5 meV.", "Holes, whose edge lies at a point near k = (0.67, −0.33, 0.33): 22.9 mₑ in the ab plane and 200 along c, with a harmonic mean of 32.5. Their density-of-states mass, with all bands and valleys, is 19.6 mₑ. At the edge's own wavevector, the next band lies 0.03 eV lower. Among the states within 0.1 eV of the edge, that vertical distance falls to zero.", "The gap of these bands, 0.79 eV, is well under HSE06's with spin–orbit coupling, 1.92, so their edges may be other states than the real ones, or have other shapes.", "The conduction band may be cerium's 4f, which r²SCAN misplaces."], "on_the_method": {"known_error": "We have no test on bands as narrow as its electrons' and holes', whose masses depend strongly on the functional, and whose real carriers often hop as small polarons."}}, "run_times": {"this_property": ["r²SCAN+rVV10 single point with band energies, 4 runs (18 atoms, 48 k-points): from 8 s (bands at 17 k-points) to 59 s (bands at 320 k-points) on 16 vCPUs, summing to 2.2 min.", "BoltzTraP2, band interpolation and Boltzmann transport (18 atoms, 18 bands, 28 irreducible k-points): 5 s on 4 vCPUs (AMD EPYC).", "Together these used 35 vCPU-minutes."]}}